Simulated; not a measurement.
{"step": "H in the O vacancy → the vacancy + H on a nearby anion, in a cell of charge +1", "site": "a vacancy of O", "place": "6.7 Å into the amorphous In₃GaZn₂O₈ from interface 2, amorphous In₃GaZn₂O₈ over amorphous Al₂O₃", "stack": "amorphous Al₂O₃ on amorphous In₃GaZn₂O₈", "series": ["the reactions of one O vacancy (at O75, a vacancy of O) in a stack of amorphous Al₂O₃ on amorphous In₃GaZn₂O₈, by the reagent", "the step H in the O vacancy → the vacancy + H on a nearby anion, in a cell of charge +1, at the O vacancy of amorphous In₃GaZn₂O₈ in a stack of amorphous Al₂O₃ on amorphous In₃GaZn₂O₈, by its depth at interface 1, amorphous In₃GaZn₂O₈ under amorphous Al₂O₃", "H in the O vacancy → the vacancy + H on a nearby anion, in a cell of charge +1, at the vacancy that O75 leaves in a stack of amorphous Al₂O₃ on amorphous InGa₃Zn₂O₈, and in stacks made from the same glass, by the channel's share of In among In and Ga"], "model": "The clean cell has 270 atoms and is 11.0 × 11.0 Å in the plane. It repeats 15 Å of amorphous In₃GaZn₂O₈ and 12 Å of amorphous Al₂O₃, with no vacuum. The periodic stack has 15 Å of amorphous In₃GaZn₂O₈ and 12 Å of amorphous Al₂O₃, with two abrupt interfaces and no hydrogen. Both glasses were melted and quenched together, with walls to keep their cations from mixing, on the learned potential NEP89, and then annealed on the learned potential PET-MAD, while a restraint kept the layers from polarising along the normal. This one was chosen from 8 that r²SCAN relaxed, by their energies, gaps, built-in fields and odd coordinations. It was quenched as InGaZnO₄, and In then replaced half of the Ga, evenly in depth and on the sites with more neighbours. r²SCAN aged it by keeping whichever of 882 local disturbances lowered it, and relaxed its atoms and its period at a fixed area. The glass rearranged on that replacement, with atoms moving by up to 2.1 Å, so a site may have other neighbours than in the InGaZnO₄ stack. It is one model of many possible local structures.", "method": "Plane-wave PAW DFT in our DFT code, with waves that fade out about a cutoff of 510 eV and end at 561, the one k-point (¼, ¼, ¼) and 0.01 eV of Gaussian smearing. A model of springs sketched routes for this step, with its possible partners and the sides from which they meet. A learned potential followed those, and proposed 4 routes. The meta-GGA r²SCAN took a single point at each one's top, and relaxed the ends of the lowest 3, with all atoms free in a fixed lattice. It ran a climbing-image nudged elastic band of five inner images on 2 of them, and the one with about the lowest top is given, with a preference for the named bonds and for low ends. The screened hybrid HSE06 then relaxed that route's ends and band again. The values in the double range-separated hybrid HISS are single points on HSE06's structures. A charge's periodic images are removed by this study's own solution of Komsa and Pasquarello's model for layered dielectrics. A band edge is the bulk's in the same functional, lined up by the potential in its layer. Every functional's start, top and end were solved with a search for lower electronic states. This is one step at one site of one model, and another mechanism can be lower. The energies have no vibrations, tunnelling or temperature.", "known_errors": "Against 10 measured activation energies of H₂'s reaction with dangling bonds and of the H's loss, with zero-point terms, HSE06 was 0.35 eV off on average (16% of their size). That missed our marks, but beat predicting no change between like cases. The others' mean misses were: HISS 0.36 eV (17%), r²SCAN 0.39 eV (18%). At the Si and Ge of a channel, its barriers counted from H₂ in the gas were on average 0.33 eV too low (21%), and its energies to free an H atom 0.48 eV too high (18%). Some of the measured barriers count from H₂ dissolved in the oxide, which could move that first error by 0.1 eV (6%) either way. Those are all in Si, SiGe, SiC or SiO₂, and no other material's, passivant's or step's energy was checked. In 162 cases drawn at random, a wider search from another seed found a top over 0.1 eV lower in r²SCAN for 11, by up to 1.05 eV (65% of its barrier). In 124 cases, VASP's r²SCAN barrier on the same structures differed by 0.01 eV on average (0.9%).", "notes": ["In r²SCAN another route's end, with the products placed otherwise, lies 0.54 eV under this one's, so the barrier from there is that much higher."], "conventions": "The reaction energy is the end's less the start's. Each is this route's own local minimum, with the reactants or the products side by side, and their lowest form can lie well under it. Atoms keep their numbers in the clean stack, but for added ones and the site's own H, which follow those, and z runs across the layers. Each near atom is given in one periodic image, so a bond may cross the cell's edge. An IAO charge is an atom's charge in our DFT code's intrinsic atomic orbitals. This thin cell's gap is wider than the bulk's, so it can hold a carrier on atoms that it would leave in a thick layer.", "bonds_in_HSE06": {"broken": ["In17–O238", "In17–H271", "In36–H271"], "formed": ["In17–In36", "O243–H271"]}, "barrier_eV": {"HSE06": 0.49, "HISS": 0.56, "r²SCAN": 0.6}, "reverse_barrier_eV": {"HSE06": 0.4, "HISS": 0.32, "r²SCAN": 0.37}, "reaction_energy_eV": {"HSE06": 0.09, "HISS": 0.24, "r²SCAN": 0.23}, "agreement_of_the_functionals": {"spread_of_the_barrier": "0.11 eV, or 22% of HSE06's barrier", "all_give_the_reaction_energy_one_sign": true}, "paths": {"HSE06": {"distance_along_it_angstrom": [0.0, 0.69, 1.34, 1.95, 2.5, 3.25, 4.04], "uncorrected_energy_eV": [0.0, 0.06, 0.16, 0.56, 0.19, 0.17, 0.11], "lengths_angstrom": {"In17–In36": [3.53, 3.55, 3.61, 3.57, 3.42, 3.03, 2.87], "In17–O238": [2.31, 2.3, 2.25, 2.21, 2.26, 2.69, 3.06], "In17–H271": [1.93, 2.03, 2.39, 2.4, 2.37, 2.3, 2.34], "In33–H271": [2.94, 2.94, 2.85, 2.64, 2.46, 2.41, 2.39], "In36–H271": [1.8, 1.77, 1.72, 1.87, 2.26, 2.39, 2.51], "O243–H271": [2.32, 2.22, 2.06, 1.36, 0.99, 0.98, 0.97]}}, "r²SCAN": {"distance_along_it_angstrom": [0.0, 0.73, 1.42, 1.81, 2.29, 2.68, 3.18], "uncorrected_energy_eV": [0.0, 0.11, 0.61, 0.27, 0.25, 0.25, 0.22], "lengths_angstrom": {"In17–In36": [3.52, 3.52, 3.5, 3.53, 3.33, 3.08, 2.9], "In17–O238": [2.3, 2.3, 2.25, 2.24, 2.34, 2.59, 2.99], "In17–H271": [1.91, 2.13, 2.34, 2.4, 2.39, 2.35, 2.35], "In33–H271": [2.9, 2.89, 2.64, 2.48, 2.45, 2.41, 2.4], "In36–H271": [1.82, 1.75, 1.89, 2.21, 2.31, 2.39, 2.51], "O243–H271": [2.36, 2.12, 1.38, 1.01, 1.0, 0.99, 0.98]}}}, "hydrogen's_vibrations_in_r²SCAN": {"moving_atoms_with_all_others_held": ["H271"], "harmonic_modes_per_cm": {"start": [442, 801, 1687], "top": ["848i", 737, 879], "end": [690, 1022, 3272]}, "zero_point_energy_to_add_eV": {"barrier": {"H": -0.081, "D": -0.058}, "reverse_barrier": {"H": -0.209, "D": -0.148}, "reaction_energy": {"H": 0.127, "D": 0.09}}}, "rates": {"about": "Estimates as (kT/h) exp(−barrier/kT), with any zero-point term above, and with no entropy or tunnelling. They are for atoms that already lie as at that end, so the supply of a reactant isn't in them. A barrier under 0.15 eV has none, nor has a path with no top between its ends, or an end that is held or that lies over a dip. The isotope ratio is from the harmonic partition functions of the modes above. An error of 0.1 eV is a factor of 18 at 125 °C, and of 6 at 400 °C.", "forward at 125 °C": {"log10_per_second": {"HSE06": 7.7, "HISS": 6.9, "r²SCAN": 6.3}, "spread_in_decades": 1.4, "rate_over_that_with_D_for_every_moving_H": 2.2}, "forward at 400 °C": {"log10_per_second": {"HSE06": 10.1, "HISS": 9.6, "r²SCAN": 9.3}, "spread_in_decades": 0.8, "rate_over_that_with_D_for_every_moving_H": 1.7}, "reverse at 125 °C": {"log10_per_second": {"HSE06": 10.5, "r²SCAN": 10.9}, "spread_in_decades": 0.4, "rate_over_that_with_D_for_every_moving_H": 5.9}, "reverse at 400 °C": {"log10_per_second": {"HSE06": 11.7, "r²SCAN": 11.9}, "spread_in_decades": 0.2, "rate_over_that_with_D_for_every_moving_H": 2.8}}, "electrons_in_HSE06": {"gap of amorphous In₃GaZn₂O₈, eV": 2.26, "start": {"iao_charges": {"H271": -0.2, "In17": 1.1, "In36": 1.04, "In37": 1.17, "In33": 1.12, "O243": -0.95}}, "top": {"iao_charges": {"H271": 0.08, "In17": 1.16, "In36": 0.75, "In37": 1.17, "In33": 1.12, "O243": -0.89}, "localised orbitals over the valence edge of amorphous In₃GaZn₂O₈": [{"eV": 1.37, "spin": "both", "filling": 1.0, "largest_shares": {"H271": 0.23, "O243": 0.18, "In36": 0.12, "O245": 0.11}}]}, "end": {"iao_charges": {"H271": 0.33, "In17": 0.89, "In36": 0.78, "In37": 1.15, "In33": 1.12, "O243": -0.82}, "localised orbitals over the valence edge of amorphous In₃GaZn₂O₈": [{"eV": 1.16, "spin": "both", "filling": 1.0, "largest_shares": {"In17": 0.15, "In36": 0.15, "O245": 0.15, "H271": 0.09}}]}}, "ends_in_HSE06": {"start": [{"atom": "H271", "bonds_angstrom": {"In36": 1.801, "In17": 1.93}, "bond_angles_degrees": [141.9]}, {"atom": "In17", "bonds_angstrom": {"H271": 1.93, "O131": 2.086, "O95": 2.118, "O243": 2.133, "O64": 2.237, "O238": 2.315}}, {"atom": "In36", "bonds_angstrom": {"H271": 1.801, "O206": 2.124, "O261": 2.167, "O245": 2.172, "O70": 2.262, "O242": 2.391}}, {"atom": "In37", "bonds_angstrom": {"O203": 2.055, "O242": 2.084, "O68": 2.123, "O261": 2.142, "O100": 2.197}}, {"atom": "In33", "bonds_angstrom": {"O243": 2.049, "O247": 2.115, "O237": 2.128, "O127": 2.176, "O67": 2.194}}, {"atom": "O243", "bonds_angstrom": {"Zn50": 1.948, "In33": 2.049, "In17": 2.133}, "bond_angles_degrees": [100.6, 117.4, 123.1]}], "end": [{"atom": "H271", "bonds_angstrom": {"O243": 0.974}}, {"atom": "In17", "bonds_angstrom": {"O131": 2.108, "O95": 2.11, "O64": 2.146, "In36": 2.869}, "bond_angles_degrees": [79.7, 80.0, 101.1, 112.8, 116.8, 129.7]}, {"atom": "In36", "bonds_angstrom": {"O206": 2.183, "O261": 2.212, "O70": 2.298, "O245": 2.326, "O242": 2.386, "In17": 2.869}}, {"atom": "In37", "bonds_angstrom": {"O203": 2.062, "O242": 2.078, "O68": 2.122, "O261": 2.147, "O100": 2.206}}, {"atom": "In33", "bonds_angstrom": {"O247": 2.079, "O243": 2.105, "O237": 2.117, "O127": 2.125, "O67": 2.131}}, {"atom": "O243", "bonds_angstrom": {"H271": 0.974, "Zn50": 2.06, "In33": 2.105}, "bond_angles_degrees": [84.2, 95.0, 124.7]}]}, "near_atoms_in_HSE06_angstrom": {"start": {"H271": [0.14, -0.7, -0.26], "O243": [-0.49, 1.08, -1.61], "In36": [0.58, -1.25, 1.39], "In17": [-1.21, -0.93, -1.63], "Zn50": [-1.64, 1.86, -0.25], "In33": [1.5, 1.56, -1.56], "O224": [-0.86, 2.06, 1.48], "Zn56": [1.09, 1.87, 1.81], "O242": [2.61, -1.27, 0.12], "O245": [-1.45, -1.99, 1.53], "O237": [1.93, 2.68, 0.2], "O261": [1.0, -3.34, 1.03], "O95": [-3.1, -1.37, -0.79], "O64": [-1.19, -3.15, -1.38], "O131": [-0.29, -1.62, -3.37], "In37": [2.3, -3.17, -0.67], "O127": [3.63, 1.16, -1.3], "O67": [0.99, 3.47, -2.49], "O247": [2.02, 0.93, -3.51], "O238": [-2.76, -0.07, -3.11], "Zn45": [1.42, -0.9, -3.78], "O195": [-2.4, 3.19, -1.42], "O100": [2.61, -2.16, -2.6], "In21": [1.39, 4.65, -0.59], "Zn54": [3.92, 2.85, -0.38], "Zn60": [-3.26, -3.24, -1.33], "In34": [-1.12, 3.43, -3.02], "In19": [-2.1, -1.39, -4.59]}, "top, those over 0.1 Å from the start": {"H271": [0.0, 0.0, 0.0], "O243": [-0.35, 0.66, -1.14], "In17": [-1.34, -1.09, -1.67], "O245": [-1.57, -2.09, 1.51], "O95": [-3.22, -1.4, -0.8], "O67": [0.64, 3.26, -2.44], "O238": [-2.7, -0.17, -3.14], "In21": [1.18, 4.57, -0.8], "Zn60": [-3.37, -3.29, -1.3], "In34": [-1.35, 3.47, -3.17]}, "end, those over 0.1 Å from the start": {"H271": [-0.05, 0.64, -0.26], "O243": [-0.28, 0.93, -1.16], "In36": [0.56, -1.25, 1.27], "In17": [-0.95, -1.32, -1.16], "Zn50": [-1.77, 2.0, -0.22], "In33": [1.63, 1.67, -1.61], "O245": [-1.57, -2.16, 1.51], "O64": [-1.26, -3.44, -1.39], "O131": [-0.3, -1.59, -3.15], "O238": [-2.8, 0.12, -3.12], "O195": [-2.36, 3.23, -1.5], "Zn60": [-3.33, -3.3, -1.3], "In34": [-1.14, 3.51, -3.16], "In19": [-2.04, -1.25, -4.44]}}, "other_routes_in_r²SCAN": ["Its top lies 0.37 eV over the given one's."], "run_times": ["r²SCAN relaxation in our DFT code (270 atoms): 64 s on 16 vCPUs (AMD EPYC).", "r²SCAN single point with a search for lower states in our DFT code, 4 runs (270 atoms): 129 to 212 s each on 16 vCPUs (AMD EPYC).", "sketches of the reaction's routes from a model of springs: 5 s on 2 vCPUs (AMD EPYC).", "searches for saddles and their ends with a learned potential, and not DFT (270 atoms): 53 s on one shared H100.", "r²SCAN single point in our DFT code, 4 runs (270 atoms): 62 to 88 s each on 16 vCPUs (AMD EPYC, Intel Xeon).", "r²SCAN relaxation of a reaction's end in our DFT code, 6 runs (270 atoms): 140 to 269 s each on 16 vCPUs (AMD EPYC).", "r²SCAN elastic band in our DFT code, 2 runs (270 atoms): 1,113 to 1,241 s each on 16 vCPUs (AMD EPYC).", "HSE06 relaxation in our DFT code (270 atoms): 32 s on one H200.", "HSE06 single point with a search for lower states in our DFT code (270 atoms): 598 s on 32 vCPUs (AMD EPYC).", "HSE06 relaxation of a reaction's end in our DFT code (270 atoms): 22 s on one H200.", "HSE06 relaxation of a reaction's end in our DFT code (270 atoms): 26 s on one H100.", "HSE06 elastic band in our DFT code (270 atoms): 110 s on one H200.", "HSE06 single point with a search for lower states in our DFT code, 2 runs (270 atoms): 42 s each on one H100.", "HSE06 single point with a search for lower states in our DFT code (270 atoms): 36 s on one H200.", "HISS single point with a search for lower states in our DFT code, 2 runs (270 atoms): 51 to 65 s each on one H200.", "HISS single point with a search for lower states in our DFT code (270 atoms): 909 s on 32 vCPUs (Intel Xeon).", "HISS single point with a search for lower states in our DFT code (270 atoms): 75 s on one H100.", "r²SCAN displacements of hydrogen in our DFT code, 3 runs (270 atoms): 220 to 268 s each on 16 vCPUs (AMD EPYC, Intel Xeon)."]}